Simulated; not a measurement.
{"formula": "C26H28Cl2CuN4Se4", "space_group": "P-1", "property": "refractive index and optical absorption", "method": {"name": "r²SCAN+rVV10 by independent particles, moved to HSE06's gap, without excitons, local fields, phonons or spin–orbit coupling", "program": "dft", "known_error": "We have no test on magnets, and in our tests on 54 other crystals with direct gaps over 1.2 eV, it missed the refractive index measured below the gap by 3% on average."}, "notes": ["In a magnet one shift for all transitions is crude, and those within an ion's own shell, which colour many such crystals, are missing. Local fields, which are strong in a molecule or a molecular ion, would lower the index most along its bonds, and can halve the birefringence.", "The onsets share the error of HSE06's gap. In our tests on 44 magnetic insulators of 3d metals, HSE06 missed the measured gap, mostly an edge of absorption, by 0.7 eV on average, and was usually too wide.", "The remaining notes are on the crystal's structure and ground state.", "r²SCAN binds monovalent Cu in halides too weakly against divalent Cu and the metal, by 0.3 to 0.5 eV for each Cu atom in our tests against measurement. So it makes the real CuCl, CuBr and CuI unstable, and halides with less Cu too stable.", "Without a U, the gap in r²SCAN+rVV10 of a compound with moments on an open d shell can be several times too narrow.", "r²SCAN+rVV10 can choose the wrong magnetic order, or give one to a crystal that really has none."], "caution": "Some of these results are doubtful; see the notes after them.", "values": {"refractive_index_at_long_wavelengths": 1.82, "electronic_permittivity": 3.32, "refractive_index_at_589_nm": 1.87, "refractive_index_at_589_nm_by_polarisation": {"at 18° from b": 1.76, "at 47° from a": 1.88, "at 31° from c": 1.96}, "birefringence_at_long_wavelengths": 0.185, "birefringence_at_589_nm": 0.204, "abbe_number": 23, "onset_of_direct_absorption_at_1_per_μm_eV": 2.83, "onset_above_band_gap_eV": 0.03, "onset_of_direct_absorption_at_10_per_μm_eV": 4.66, "direct_absorption_at_589_nm_per_μm": 0, "efficiency_of_an_ideal_solar_cell_0.5_μm_thick_by_direct_absorption_percent": 1.6}, "structure": {"cell": {"a": 8.041, "b": 8.545, "c": 11.649, "alpha": 88.51, "beta": 79.91, "gamma": 62.8}, "sites": [["N", "2i", 0.1117, 0.155, 0.9409], ["N", "2i", 0.3918, 0.3595, 0.515], ["H", "2i", 0.0701, 0.6519, 0.367], ["H", "2i", 0.1084, 0.1113, 0.7686], ["H", "2i", 0.113, 0.5471, 0.5658], ["H", "2i", 0.1621, 0.9206, 0.3434], ["H", "2i", 0.2528, 0.3088, 0.6948], ["H", "2i", 0.2596, 0.4187, 0.051], ["H", "2i", 0.2565, 0.1667, 0.385], ["H", "2i", 0.3294, 0.4643, 0.8414], ["H", "2i", 0.3499, 0.5135, 0.2011], ["H", "2i", 0.4025, 0.7687, 0.3458], ["H", "2i", 0.3479, 0.727, 0.7576], ["H", "2i", 0.4138, 0.9444, 0.1522], ["H", "2i", 0.4223, 0.1469, 0.172], ["H", "2i", 0.4926, 0.002, 0.3526], ["Cu", "1a", 0, 0, 0], ["C", "2i", 0.1512, 0.2385, 0.0193], ["C", "2i", 0.1449, 0.1822, 0.8274], ["C", "2i", 0.2054, 0.5468, 0.3806], ["C", "2i", 0.2229, 0.2925, 0.7875], ["C", "2i", 0.23, 0.3512, 0.9863], ["C", "2i", 0.229, 0.4884, 0.4915], ["C", "2i", 0.2676, 0.3771, 0.8685], ["C", "2i", 0.2902, 0.9012, 0.3744], ["C", "2i", 0.3501, 0.0414, 0.3347], ["C", "2i", 0.3515, 0.068, 0.2052], ["C", "2i", 0.3601, 0.4696, 0.2892], ["C", "2i", 0.4627, 0.7134, 0.5731], ["C", "2i", 0.47, 0.6631, 0.6878], ["Se", "2i", 0.0858, 0.1994, 0.1799], ["Se", "2i", 0.2276, 0.9006, 0.544], ["Cl", "2i", 0.2964, 0.7651, 0.9942]], "relaxed_in": "r²SCAN+rVV10", "starting_structure": "a measured one from the Crystallography Open Database"}, "ground_state": {"method": "r²SCAN+rVV10", "program": "dft", "energy_above_hull_meV_per_atom": 229, "magnetic_order": "antiferromagnetic"}, "notes_on_the_results": {"notes": ["Every transition is moved up by 1.36 eV, which makes the least direct gap 2.83 eV, as in HSE06. The band gap in HSE06 is 2.81 eV, and without phonons nothing is absorbed between the two.", "The transition across r²SCAN+rVV10's least direct gap is forbidden or nearly so: its Kane energy 2|p|²/m is under 0.01 eV. The first transition at that point whose mean Kane energy is 1 eV or more lies 2.34 eV higher.", "Some polarisation reaches 1 per μm at 2.83 eV, but from 2.96 to 3.87 eV none does, and only at 4.04 eV do they all. The first polarisation lies at 56° from a and the last at 31° from c, 83° apart. In between, the strongest absorption falls back to 0.00 per μm, at 3.61 eV.", "Up to 10 eV, the mean ε₂, smoothed by 0.1 eV, has 7 peaks, of which the lowest in energy and the most prominent are 1.7 at 4.8 eV, 2.3 at 5.3 eV, 3.5 at 7.0 eV and 2.6 at 8.3 eV.", "Sunlight (AM1.5G) offers 3.1 mA/cm² above the band gap of 2.81 eV, of which a film 500 nm thick on a mirror, with no reflection at its front, absorbs 0.7. With only the radiative loss of a perfect absorber with that gap, a film's efficiency would be 1.6%.", "A weaker band lies below the main absorption, and the onset at 1 per μm may be either's.", "The remaining notes are on the crystal's structure and ground state.", "Its volume ends 5% smaller than in the measured structure from which it began. The calculation leaves out thermal and zero-point expansion.", "The spins lie 8.0 Å or more apart and hardly couple, so they would be paramagnetic at all but the lowest temperatures."]}, "run_times": {"this_property": ["HSE06 single point with band energies (130 atoms, 4 k-points, bands at 3 k-points, spin-polarised): 3.6 min on 32 vCPUs (Intel Xeon).", "r²SCAN+rVV10 single point with independent-particle optics (130 atoms, 40 k-points, 576 bands, k·p interpolation between the k-points, spin-polarised): 13 min on 16 vCPUs (Intel Xeon).", "r²SCAN+rVV10 single point with independent-particle optics (130 atoms, 40 k-points, 1 k-point for the optics, 156 empty bands, spin-polarised): 6.7 min on 16 vCPUs (Intel Xeon).", "Together these used 7.1 vCPU-hours."]}}